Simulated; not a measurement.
{"formula": "ZnGeP2", "space_group": "I-42d", "property": "point defect", "of": {"defect": "Al on Ge's site"}, "method": {"name": "r²SCAN supercell at one k-point, searched from several starting structures in PBEsol, corrected for its size, and set against HSE06's band edges", "program": "VASP 6.6.1, with our DFT code for the band edges and the permittivity, and pydefect 0.10.1 for the correction", "known_error": "Twenty-four acceptors' levels were 0.26 eV from measured ones on average, and mostly too deep; formation energies were 0.5 eV off for Schottky and Frenkel pairs, nearly all in halides, and a like calculation of neutral oxygen vacancies was 0.8 eV off."}, "notes": ["Charges from +1 to −1 were calculated, in a supercell of 48 atoms whose images lie 10.1 Å apart. There, at one mean-value k-point, away from Γ, VASP relaxed seven defect structures with PBEsol, and then, with r²SCAN, the best at each charge that the defect held. A relaxation stops, often at its first step in the second functional, once it is predicted to gain under 4 meV more in the first or 8 meV in the second, and that gain is counted. One that runs out of steps may have up to 50 meV left. The size correction (after Kumagai and Oba) uses a static permittivity of 12.1 to 12.4 by axis.", "Only the nearest neighbours are listed, so longer bonds may be left out.", "The remaining notes are on the crystal's structure and ground state.", "The gap in r²SCAN is typically 20 to 30% too narrow, by our tests."], "caution": "The crystal's structure or ground state is in some doubt; see the notes after the results.", "values": {"host_band_gap_eV": 1.89, "stable_charges": [0, -1], "transition_levels": [{"charges": "0/-1", "above_valence_band_eV": 0.03, "below_conduction_band_eV": 1.86, "kind": "shallow acceptor"}], "formation_energy_with_fermi_level_at_valence_band_top_eV": {"+1": 1.42, "0": 0.79, "-1": 0.82}, "formation_energy_with_fermi_level_in_mid_gap_eV": -0.13, "growth_for_these_energies": {"favours_the_defect": "most", "chemical_potentials_from_elements_at_0_K_eV": {"Al": -1.09, "Ge": -0.17}, "in_equilibrium_with": ["solid ZnP₂ from the Materials Project", "solid AlP from the Materials Project", "solid Zn₃P₂ from the Materials Project"]}}, "structure": {"cell": {"a": 5.447, "c": 10.73}, "sites": [["Zn", "4a", 0, 0, 0], ["Ge", "4b", 0, 0, 0.5], ["P", "8d", 0.2542, 0.25, 0.125]], "relaxed_in": "r²SCAN", "starting_structure": "a measured one from the Crystallography Open Database"}, "ground_state": {"method": "r²SCAN", "program": "our DFT code", "energy_above_hull_meV_per_atom": 0, "magnetic_order": "none"}, "notes_on_the_results": {"notes": ["Aligned by the mean electrostatic potential, HSE06's valence-band top lies 0.29 eV below r²SCAN's, and its conduction-band bottom 0.16 eV above r²SCAN's, whose gap is 1.45 eV with the supercell's settings. Unless it is said below, a deep level stays put while those edges move, so its depth changes by that edge's shift.", "The level (0/−1) is shallow: no deeper state of its hole was found by a search that began in PBEsol, and a hydrogen-like model with a calculated band mass of 0.31 free-electron masses binds it by roughly 0.029 eV. No positive state was found to be stable in the gap (though the crossing (+1/−1) lies only 0.30 eV inside the valence band).", "At a charge of −1, it has 4 P at 2.34 Å, where Ge had 4 P at 2.33 Å.", "At a charge of +1 it or the atoms near it can rearrange, but the best such structure that was found misses being stable by 0.63 eV where it comes nearest: it has 4 P at 2.27 to 2.35 Å, where Ge had 4 P at 2.33 Å, and lies 0.4 Å off the site, and 2 P atoms have moved 0.8 Å off their sites.", "With the Fermi level less than 1.07 eV below the conduction-band bottom its energy is below zero, so it would form until it had pushed the Fermi level back.", "The remaining notes are on the crystal's structure and ground state.", "Learned potentials relaxed some other structures of this formula and put them higher, and DFT didn't calculate them, so one may still be lower."]}, "run_times": {"this_property": ["Our DFT code, r²SCAN single point (8 atoms, 75 k-points): 3 s on 4 vCPUs (AMD EPYC).", "Our DFT code, HSE06 single point with band energies (8 atoms, 5×5×5 k-mesh, bands at 3 k-points): 34 s on 16 vCPUs (AMD EPYC).", "Our DFT code, r²SCAN single point with band energies (8 atoms, 147 k-points, bands at 4 k-points): 4 s on 4 vCPUs (AMD EPYC).", "Our DFT code, r²SCAN DFPT Γ-point phonons, permittivity and Born charges with their ground state (8 atoms, 5×5×5 k-mesh, 6×6×6 k-mesh for the field's response in a reduced basis): 2.2 min on 16 vCPUs (Intel Xeon).", "pydefect, finite-size charge corrections, 6 runs: 2 to 3 s each on 4 vCPUs (Intel Xeon), summing to 13 s.", "Its runs, timed or not, include those on the perfect crystal, and any on an element, but not those behind its hull of competing phases."]}}